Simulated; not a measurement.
{"formula": "Sc3Te2Se", "space_group": "C2/m", "property": "band gap", "method": {"name": "HSE06, without phonons or spin–orbit coupling, but for the values that name the coupling", "program": "dft", "known_error": "In our tests HSE06 closed several narrow gaps, of up to 0.3 eV, and an optical one of 0.75 eV. A zero can also be false where the real crystal has a lower symmetry."}, "notes": ["The calculation keeps the crystal's symmetry, so it could miss a gap that needs orbitals or charges to order, or atoms to pair."], "structure": {"cell": {"a": 7.031, "b": 12.196, "c": 7.049, "beta": 109.4}, "sites": [["Sc", "4i", 0.209, 0, 0.7118], ["Sc", "8j", 0.2454, 0.1794, 0.2784], ["Te", "2a", 0, 0, 0], ["Te", "2d", 0, 0.5, 0.5], ["Te", "4g", 0, 0.3417, 0], ["Se", "4h", 0, 0.1691, 0.5]], "relaxed_in": "r²SCAN", "starting_structure": "a calculated one from the Alexandria database"}, "values": {"band_gap_eV": 0.0, "band_gap_with_spin_orbit_eV": 0.0}, "ground_state": {"method": "r²SCAN", "program": "dft", "energy_above_hull_meV_per_atom": 63, "band_gap_eV": 0.0, "band_gap_with_spin_orbit_eV": 0.0, "magnetic_order": "none"}, "notes_on_the_results": {"notes": ["When HSE06 is made self-consistent with spin–orbit coupling, there is still no gap."]}, "run_times": {"this_property": ["HSE06 single point with band energies (12 atoms, 4×4×4 k-mesh, bands at 5 k-points): 3.4 min on 16 vCPUs (AMD EPYC).", "r²SCAN+SOC single point with band energies (12 atoms, 96 k-points, with a search for the band edges over many further k-points): 37 s on 16 vCPUs (AMD EPYC).", "HSE06+SOC single point with band energies (12 atoms, 4×4×4 k-mesh, bands at 1 k-point): 16 min on 32 vCPUs (AMD EPYC).", "Together these used 9.9 vCPU-hours."]}}